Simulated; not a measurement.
{"formula": "Ag2CdSnSe2S2", "space_group": "Fmm2", "property": "vacancy", "of": {"defect": "Se vacancy", "charge": 0}, "method": {"name": "r²SCAN+rVV10 supercell, relaxed in a fixed cell", "program": "dft", "known_error": "In 25 pure metals the vacancy's energy was 0.3 eV from the measured one on average and up to 1.1 eV off, and five vacancies other than O's in compounds with a gap were 0.2 to 1.1 eV too low; no alloy or metallic compound was checked, and of magnetic compounds only two oxides, whose O vacancies were 0.3 and 0.9 eV too high."}, "notes": ["It is in a supercell of 64 atoms that repeats every 11.7 Å.", "In the compound the chemical potential of Se is at most its element's, and wherever it is lower, the vacancy costs less by as much.", "Only the neutral defect was calculated, though in a crystal with a gap a charged one may cost less.", "The values leave out spin–orbit coupling.", "The remaining notes are on the crystal's structure and ground state.", "r²SCAN+rVV10 puts Cu's and Ag's filled d levels too high, so such a compound's gap is typically 0.6 to 1.1 eV too narrow, and can close."], "structure": {"cell": {"a": 8.147, "b": 8.372, "c": 12.096}, "sites": [["Ag", "8b", 0.25, 0.25, 0], ["Cd", "4a", 0, 0, 0.2307], ["Sn", "4a", 0, 0, 0.7364], ["Se", "8c", 0, 0.2445, 0.8604], ["S", "8d", 0.2376, 0, 0.6143]], "relaxed_in": "r²SCAN+rVV10", "starting_structure": "a calculated one from the Open Quantum Materials Database"}, "values": {"formation_energy_with_its_atom_put_in_its_element_eV": 1.58, "the_same_with_no_atom_moved_eV": 2.6, "element_as": "trigonal Se (space group P3_121)", "change_of_net_moment_muB": 0.0}, "ground_state": {"method": "r²SCAN+rVV10", "program": "dft", "energy_above_hull_meV_per_atom": 24, "magnetic_order": "none"}, "notes_on_the_results": {"notes": ["Relaxing moves the nearest atoms: 1 Sn by 0.60 Å inwards; 2 Ag by 0.88 Å inwards; 1 Cd by 0.58 Å outwards. The distances that shorten by 0.4 Å or more, to under 3.6 Å, are 1 Ag–Ag from 4.07 to 2.79 Å and 2 Ag–Sn from 4.32 to 2.94 Å.", "The crystal's gap in r²SCAN+rVV10 is 0.31 eV, and the vacancy leaves no level deep in it, and no free electrons or holes. Its filled levels lie in the valence band or near it, so any electrons that it frees lie that low, which doesn't rule out a deep donor.", "A learned potential (PET-OMat) gave DFT its first guess. It also pushed the atoms around this vacancy to look for other minima, and the lowest that it reached in that way led DFT to the form that counts. Such a search can miss a still lower one. Also relaxed: the same site from its first guess, 0.19 eV higher (its largest move is Sn's 0.63 Å)."]}, "run_times": {"this_property": ["The learned potential PET-OMat, relaxations of a supercell with a vacancy (63 atoms, 1 defect position): 61 s on 16 vCPUs (AMD EPYC).", "r²SCAN+rVV10 relaxation in a fixed cell, 4 runs (9 k-points): from 57 s (64 atoms, 5 steps) to 2.3 min (63 atoms, 9 steps) on 16 vCPUs (Intel Xeon), summing to 6.7 min.", "r²SCAN+rVV10 single point, 9 runs: from 51 s (63 atoms, 9 k-points) to 2.6 min (64 atoms, 32 k-points) on 16 vCPUs (Intel Xeon), summing to 14 min.", "r²SCAN+rVV10 single point (8 atoms, 72 k-points): 17 s on 4 vCPUs (Intel Xeon).", "Together these used 5.9 vCPU-hours.", "Its runs, timed or not, include those on the perfect crystal, but not any shared ones behind its element's energy."]}}